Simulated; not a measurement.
{"formula": "CaCuAgSn2", "space_group": "I-4m2", "property": "Bader charges", "method": {"name": "r²SCAN, with Bader's analysis of the density", "program": "our DFT code", "known_error": "In our tests on over 100 crystals, our DFT code's and VASP's mean charges of an element differed by 0.01 e in the median, and by about 0.3 e at most, in perchlorates, where our DFT code's match a calculation with all the electrons."}, "notes": ["A Bader charge is not an oxidation state: in a salt it's usually smaller, and in an alloy it also counts how the atoms share the space.", "Our own script averages the atoms' charges, and gives any maximum of the density on a bond between two like atoms of a non-metal or metalloid to those atoms.", "Electrons between the atoms, as in an electride, count as an atom's unless the density has a maximum there.", "The values leave out spin–orbit coupling.", "The remaining notes are on the crystal's structure and ground state.", "r²SCAN puts grey tin, the reference for Sn, about 0.1 eV per atom too far below white tin, the metal (against the real difference in Mehl et al., arXiv:2010.07168). So a metal's formation energy can be about 0.1 eV too high for each Sn atom, as our fit to measured intermetallics also finds, with a wide scatter. That changes its energy above the hull only where elemental Sn is a competing phase."], "structure": {"cell": {"a": 4.477, "c": 11.49}, "sites": [["Ca", "2a", 0, 0, 0], ["Cu", "2c", 0, 0.5, 0.25], ["Ag", "2d", 0, 0.5, 0.75], ["Sn", "4e", 0, 0, 0.3785]], "relaxed_in": "r²SCAN", "starting_structure": "a calculated one from the Alexandria database"}, "values": {"mean_charges_e": {"Ca": 1.43, "Cu": -0.2, "Ag": -0.44, "Sn": -0.39}, "mean_basin_volumes_Å3": {"Ca": 15.8, "Cu": 18.3, "Ag": 22.9, "Sn": 29.1}}, "ground_state": {"method": "r²SCAN", "program": "our DFT code", "energy_above_hull_meV_per_atom": 71, "magnetic_order": "none"}, "run_times": {"this_property": ["Our DFT code, r²SCAN single point with Bader charges (5 atoms, 864 k-points): 36 s on 4 vCPUs (Intel Xeon)."]}}